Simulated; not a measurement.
{"formula": "Ba2S3", "space_group": "I4_1md", "property": "effective masses", "method": {"name": "r²SCAN+rVV10 without spin–orbit coupling or phonons, as the bare bands' conductivity masses, averaged over each edge's carriers at 300 K", "program": "The DFT code and BoltzTraP2 26.3.1", "known_error": "In our tests against HSE06 with spin–orbit coupling, r²SCAN's mean masses were 8% off for the electrons of 12 semiconductors and 13% off for the holes of nine, which were mostly too light."}, "notes": ["A carrier's mass is the harmonic mean over directions.", "The distance to the next band is the least at one k-point, among the states within 0.1 eV of the edge.", "Coordinates of k are in the reciprocal axes of the conventional cell.", "The remaining notes are on the crystal's structure and ground state.", "The gap in r²SCAN+rVV10 is typically 20 to 30% too narrow, by our tests."], "values": {"electron_mass_mₑ": 0.79, "electron_masses_by_direction_mₑ": {"in the ab plane": 0.53, "along c": 24}, "electron_density_of_states_mass_mₑ": 4.3, "effective_density_of_conduction_states_at_300_K_per_cm3": 2.2e+20, "conduction_bottom_at": "near k = (0.5, 0, 0)", "distance_to_the_next_conduction_band_eV": 0.0, "hole_mass_mₑ": 1.3, "hole_masses_by_direction_mₑ": {"in the ab plane": 0.91, "along c": 38}, "hole_density_of_states_mass_mₑ": 4.3, "effective_density_of_valence_states_at_300_K_per_cm3": 2.3e+20, "valence_top_at": "near k = (0.5, 0, 0)", "distance_to_the_next_valence_band_eV": 0.29}, "structure": {"cell": {"a": 5.949, "c": 16.091}, "sites": [["Ba", "4a", 0, 0, 0], ["Ba", "4a", 0, 0, 0.4003], ["S", "4a", 0, 0, 0.1978], ["S", "8b", 0, 0.3226, 0.8376]], "relaxed_in": "r²SCAN+rVV10", "starting_structure": "a calculated one from the Materials Project"}, "ground_state": {"method": "r²SCAN+rVV10", "program": "dft", "energy_above_hull_meV_per_atom": 40, "magnetic_order": "none"}, "run_times": {"this_property": ["r²SCAN+rVV10 single point with band energies, 2 runs (10 atoms, 32 k-points): 27 s (bands at 1 k-point) and 30 s (bands at 27 k-points) on 4 vCPUs.", "r²SCAN+rVV10 single point with band energies, 5 runs (10 atoms, 32 k-points): from 14 s (bands at 154 k-points) to 34 s (bands at 320 k-points) on 16 vCPUs (AMD EPYC), summing to 2.1 min.", "BoltzTraP2, band interpolation and Boltzmann transport (10 atoms, 6 bands, 666 irreducible k-points): 13 s on 4 vCPUs (AMD EPYC).", "Together these used 38 vCPU-minutes."]}}